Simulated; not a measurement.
{"formula": "Pt3Sb2", "space_group": "Ibam", "property": "band gap", "method": {"name": "HSE06, without phonons or spin–orbit coupling, but for the values that name the coupling", "program": "dft", "known_error": "In our tests HSE06 closed several narrow gaps, of up to 0.3 eV, and an optical one of 0.75 eV. A zero can also be false where the real crystal has a lower symmetry."}, "notes": ["The remaining notes are on the crystal's structure and ground state.", "A real form can lie above another if it is made at high pressure or temperature. DFT can also misrank two forms, as r²SCAN puts rutile above anatase, and hcp Co above bcc."], "structure": {"cell": {"a": 6.55, "b": 11.009, "c": 5.356}, "sites": [["Pt", "4a", 0, 0, 0.25], ["Pt", "8j", 0.1284, 0.3897, 0], ["Sb", "8j", 0.2399, 0.1542, 0]], "relaxed_in": "r²SCAN", "starting_structure": "a calculated one from the Materials Project"}, "values": {"band_gap_eV": 0.0, "band_gap_with_spin_orbit_eV": 0.0}, "ground_state": {"method": "r²SCAN", "program": "dft", "energy_above_hull_meV_per_atom": 8, "band_gap_eV": 0.0, "band_gap_with_spin_orbit_eV": 0.0, "magnetic_order": "none"}, "notes_on_the_results": {"notes": ["When HSE06 is made self-consistent with spin–orbit coupling, there is still no gap.", "The remaining notes are on the crystal's structure and ground state.", "The crystal lies 8 meV per atom above another structure of this formula, one from our own calculations in space group R32."]}, "run_times": {"this_property": ["HSE06 single point with band energies (10 atoms, 75 k-points, bands at 7 k-points): 1.9 min on 16 vCPUs (AMD EPYC).", "r²SCAN+SOC single point with band energies (10 atoms, 135 k-points, with a search for the band edges over many further k-points): 19 s on 16 vCPUs (AMD EPYC).", "HSE06+SOC single point with band energies (10 atoms, 75 k-points, bands at 5 k-points): 4.8 min on 32 vCPUs (AMD EPYC).", "Together these used 3.2 vCPU-hours."]}}